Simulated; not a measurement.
{"layers_of": "NH", "formula": "HN", "series": "Only the coverage changes.", "face": "Mo₅Si₃(110)", "about": "Part of a network of reactions for the thermal atomic layer deposition of Mo5Si3 on itself. The slab was cut from the crystal at rev-vdW-DF2's lattice (a = 9.661, c = 4.905 Å), and is 6.8 Å thick, with its lowest 39% of atoms held and Si outermost. In rev-vdW-DF2 it had the lowest surface energy of 18 endings of 3 low-index faces that aren't polar, each in its smallest cell, at chemical potentials midway between those of the film's equilibria with its two neighbouring solids. In rev-vdW-DF2's tests of this slab with Cl, CO and an adatom, a finer k-mesh than the energies' moved an energy of adsorption by up to 0.01 eV (0.7%), a wider cell (where the site was the same) by 0.010 eV (0.5%), and more held layers by 0.11 eV (5.8%), where the percentages are of those energies' mean size.", "method": "Plane-wave PAW DFT in our DFT code. rev-vdW-DF2 made the structures and vibrations, from starts that learned potentials proposed, and r²SCAN+rVV10, optB88-vdW and RPBE are single points on those structures. optB88-vdW is close kin to rev-vdW-DF2, so their agreement shows little. RPBE has no dispersion, so it binds large fragments too weakly, to the slab and to each other. A star marks what is adsorbed. Energies are electronic, with no zero-point energy unless they say so. PET-MAD ran with D3 dispersion. The slab is Mo30Si24, with its lowest 21 atoms held, in a cell of 1.01 nm² by 22.5 Å, with a dipole correction. Its k-mesh is 2×2 shifted for structures and 3×3 for energies, which are extrapolated from a Gaussian smearing of 0.2 eV. Each energy had a search for lower electronic states. rev-vdW-DF2's also tested for a magnet, and the other methods have spin only where it found one. Each layer is the lowest that was found with every copy whole and touching the slab, and with no atom of the slab over about 1.8 Å from its site. It has to repeat with the cell, so an order that doesn't fit is missed. Copies may not come within bonding distance, of about 1.25 single bonds, except by metal, Si or B atoms, or as bare P. Nothing here tests a layer against breaking up, or against a compound of the film.", "known_errors": ["Against 9 binding energies of H, O and small molecules on Ru, Rh and Ir, derived from measurements, the mean absolute error was 0.33 eV (29% of the mean size) in rev-vdW-DF2, 0.49 (43%) in r²SCAN+rVV10, 0.33 (29%) in optB88-vdW and 0.29 (25%) in RPBE. In rev-vdW-DF2, all of them were too strong. RPBE's error is mostly that of NH₃ and two alkanes, which it binds too weakly or not at all. In rev-vdW-DF2, 7 differences between them of over 0.2 eV (0.61 on average) were 25% off, and 100% had the right sign. So rev-vdW-DF2 missed our pass mark (0.2 eV and 25%, with differences under 50% off and 85% right in sign). Trends between faces are barely tested. No measured case had a halogen, a precursor or a large ligand, or was on Mo or a compound.", "Against the 7 densest layers seen in vacuum on Ru and Rh, the mean absolute error was 0.10 of a layer (17% of the mean size) in rev-vdW-DF2, 0.14 (23%) in r²SCAN+rVV10, 0.10 (17%) in optB88-vdW and 0.08 (14%) in RPBE. Ours end where one more molecule binds by under 30 kT, partly at assumed temperatures, and Cl's and Br's were 56% and 31% too dense in rev-vdW-DF2, though slow sticking may limit the measured ones. Against 2 measured falls of binding with coverage on Ru, the mean absolute error was 0.18 eV (41% of the mean size) in rev-vdW-DF2, 0.15 (34%) in r²SCAN+rVV10, 0.18 (40%) in optB88-vdW and 0.07 (16%) in RPBE. So rev-vdW-DF2 met our pass mark (20% in the layers, and 0.2 eV and 50% in the falls). No measured case was of a large ligand, or on Mo or a compound.", "For 42 random fragments and faces, a search twice as long from another seed differed by 0.010 eV a copy on average over 216 counts (4% of their mean change with coverage), and 0.24 at worst, where no atom of the slab had moved by over 0.8 Å. Where one had, it was 0.037 eV a copy on average over 69 counts (11% of their mean change with coverage), and 0.23 at worst.", "In 54 random cases with no spin in the narrower cells, VASP's r²SCAN+rVV10 gave the changes in a copy's mean energy with coverage within 0.011 eV of this program's on average (2.4% of their mean size), and 0.05 eV at worst."], "search": "At each count the learned potential PET-MAD began 80 to 128 relaxations, of ordered and random arrangements and of changes to the lowest. Another learned potential also ranked the lowest, with short anneals. DFT relaxed up to 4 of each count, and a lower one may exist.", "reaction": "NH3(g) → NH* + H2(g)", "how_to_read": "A further copy's energy is the mean for those added since the row before. Structures have z from the clean slab's highest atom. Distances between copies leave out H. Only the last listed copy vibrates, with everything else still, and it needn't be a typical one.", "clean_face_in_rev-vdW-DF2": {"sides_Å": [[10.04, 0.0], [-0.74, 10.01]], "repeats_of_its_smallest_cell": 3, "work_function_eV": 4.92, "highest_atoms_Å": "Mo 1.76 9.10 -2.03; Mo 5.35 5.76 -2.03; Mo 8.95 2.43 -2.03; Mo 5.74 2.58 -2.03; Mo 8.59 9.25 -2.03; Mo 2.15 5.92 -2.03; Si 4.12 0.83 -0.90; Si 6.97 7.51 -0.90; Si 0.53 4.17 -0.90; Mo 3.24 3.49 -1.02; Mo 6.84 0.16 -1.02; Mo -0.35 6.83 -1.02; Mo 1.40 1.51 -1.02; Mo 4.26 8.19 -1.02; Mo 7.85 4.85 -1.02; Si 0.16 9.18 0.00; Si 3.75 5.84 0.00; Si 7.34 2.50 0.00; Si 1.95 7.51 0.00; Si 5.55 4.17 0.00; Si 9.14 0.83 0.00"}, "layers": [{"copies": 1, "per_nm²": 1.0, "each_further_copy_eV": {"rev-vdW-DF2": -0.91, "r²SCAN+rVV10": -0.91, "optB88-vdW": -0.94, "RPBE": -0.4, "range": "0.54 eV, 68% of their mean size (0.03 eV without RPBE)", "signs": "agree"}, "in_rev-vdW-DF2": {"copies_by_their_bonds": {"N to 2 Mo and 1 Si": 1}, "bonds_to_the_slab_Å": {"N–Mo": "2.13", "N–Si": "1.81"}, "mean_bader_charge_e": -1.18, "work_function_eV": 4.65, "largest_move_of_a_slab_atom_Å": 0.14, "the_last_copy's_wavenumbers_cm-1": "416 454 548 686 844 3395", "structure_Å": "N 1.51 3.26 0.22; H 1.47 3.30 1.24"}}, {"copies": 4, "per_nm²": 4.0, "each_further_copy_eV": {"rev-vdW-DF2": -0.68, "r²SCAN+rVV10": -0.69, "optB88-vdW": -0.7, "RPBE": -0.19, "range": "0.51 eV, 90% of their mean size (0.02 eV without RPBE)", "signs": "agree"}, "mean_of_all_copies_eV": {"rev-vdW-DF2": -0.73, "r²SCAN+rVV10": -0.75, "optB88-vdW": -0.76, "RPBE": -0.24}, "in_rev-vdW-DF2": {"copies_by_their_bonds": {"N to 2 Mo and 1 Si": 3, "N to 1 Mo and 2 Si": 1}, "bonds_to_the_slab_Å": {"N–Mo": "2.12 to 2.42", "N–Si": "1.78 to 1.82"}, "to_the_nearest_other_copy_Å": "3.12 to 4.69", "mean_bader_charge_e": -1.26, "work_function_eV": 3.7, "largest_move_of_a_slab_atom_Å": 0.16, "the_last_copy_is_bonded": "N to 1 Mo and 2 Si", "the_last_copy's_wavenumbers_cm-1": "224 487 584 635 905 3404", "structure_Å": "N 1.46 3.27 0.22; H 1.41 3.32 1.25; N 7.92 6.64 0.20; H 7.86 6.68 1.22; N 4.31 9.95 0.22; H 4.24 10.00 1.24; N 6.89 3.80 0.96; H 7.17 4.06 1.91"}}, {"copies": 6, "per_nm²": 6.0, "each_further_copy_eV": {"rev-vdW-DF2": -0.44, "r²SCAN+rVV10": -0.53, "optB88-vdW": -0.48, "RPBE": 0.01, "range": "0.54 eV, 148% of their mean size (0.09 eV without RPBE)", "signs": "too near zero to tell"}, "mean_of_all_copies_eV": {"rev-vdW-DF2": -0.64, "r²SCAN+rVV10": -0.67, "optB88-vdW": -0.67, "RPBE": -0.16}, "in_rev-vdW-DF2": {"copies_by_their_bonds": {"N to 2 Mo and 1 Si": 3, "N to 1 Mo and 2 Si": 3}, "bonds_to_the_slab_Å": {"N–Mo": "2.10 to 2.42", "N–Si": "1.77 to 1.81"}, "to_the_nearest_other_copy_Å": "2.92 to 3.05", "mean_bader_charge_e": -1.35, "work_function_eV": 3.08, "largest_move_of_a_slab_atom_Å": 0.16, "the_last_copy_is_bonded": "N to 1 Mo and 2 Si", "the_last_copy's_wavenumbers_cm-1": "240 508 578 654 894 3397", "structure_Å": "N 4.32 9.89 0.23; H 4.28 9.92 1.25; N 1.58 3.19 0.26; H 1.61 3.20 1.28; N 7.74 1.12 1.00; H 7.42 0.75 1.90; N 0.58 0.41 0.99; H 0.92 0.70 1.91; N 9.48 5.18 0.26; H 9.50 5.22 1.28; N 6.81 3.95 0.99; H 7.08 4.32 1.90"}}, {"copies": 8, "per_nm²": 8.0, "each_further_copy_eV": {"rev-vdW-DF2": -0.48, "r²SCAN+rVV10": -0.6, "optB88-vdW": -0.53, "RPBE": -0.07, "range": "0.53 eV, 126% of their mean size (0.12 eV without RPBE)", "signs": "agree"}, "mean_of_all_copies_eV": {"rev-vdW-DF2": -0.6, "r²SCAN+rVV10": -0.66, "optB88-vdW": -0.64, "RPBE": -0.14}, "in_rev-vdW-DF2": {"copies_by_their_bonds": {"N to 1 Mo and 2 Si": 6, "N to 2 Mo and 1 Si": 2}, "bonds_to_the_slab_Å": {"N–Mo": "2.11 to 2.40", "N–Si": "1.76 to 1.80"}, "to_the_nearest_other_copy_Å": "2.93 to 2.98", "mean_bader_charge_e": -1.44, "work_function_eV": 2.36, "largest_move_of_a_slab_atom_Å": 0.15, "the_last_copy_is_bonded": "N to 2 Mo and 1 Si", "the_last_copy's_wavenumbers_cm-1": "442 466 584 636 812 3368", "structure_Å": "N 6.97 3.90 0.98; H 7.32 4.25 1.87; N 4.04 4.34 0.96; H 3.71 3.97 1.85; N 9.91 10.66 0.96; H 10.26 11.02 1.85; N 7.94 6.61 0.24; H 7.93 6.62 1.26; N 0.53 7.78 0.98; H 0.21 7.40 1.87; N 7.74 1.07 0.99; H 7.42 0.69 1.88; N 3.41 7.22 0.99; H 3.77 7.57 1.88; N 4.34 9.95 0.24; H 4.32 9.97 1.26"}}, {"copies": 10, "per_nm²": 9.9, "each_further_copy_eV": {"rev-vdW-DF2": -0.15, "r²SCAN+rVV10": -0.16, "optB88-vdW": -0.17, "RPBE": 0.46, "range": "0.63 eV, 268% of their mean size (0.02 eV without RPBE)", "signs": "differ, but only by RPBE's"}, "mean_of_all_copies_eV": {"rev-vdW-DF2": -0.51, "r²SCAN+rVV10": -0.56, "optB88-vdW": -0.54, "RPBE": -0.02}, "in_rev-vdW-DF2": {"copies_by_their_bonds": {"N to 1 Mo and 2 Si": 6, "N to 2 Mo and 1 Si": 4}, "bonds_to_the_slab_Å": {"N–Mo": "2.10 to 2.40", "N–Si": "1.75 to 1.77"}, "to_the_nearest_other_copy_Å": "2.52 to 2.91", "mean_bader_charge_e": -1.4, "work_function_eV": 2.19, "largest_move_of_a_slab_atom_Å": 0.15, "the_last_copy_is_bonded": "N to 2 Mo and 1 Si", "the_last_copy's_wavenumbers_cm-1": "413 483 606 631 813 3365", "structure_Å": "N 7.74 1.12 1.00; H 7.41 0.77 1.90; N 3.35 7.22 1.00; H 3.68 7.57 1.90; N 4.12 4.41 0.99; H 3.79 4.03 1.88; N 0.56 0.57 0.99; H 0.91 0.92 1.88; N 0.50 7.77 0.99; H 0.14 7.42 1.88; N 1.58 3.20 0.23; H 1.60 3.18 1.25; N 6.97 3.93 0.99; H 7.30 4.31 1.88; N 9.52 5.15 0.23; H 9.50 5.16 1.25; N 6.10 8.32 0.23; H 6.12 8.30 1.26; N 4.99 0.02 0.23; H 4.97 0.04 1.26"}}, {"copies": 12, "per_nm²": 11.9, "mean_of_all_copies_eV": {"rev-vdW-DF2": -0.32, "r²SCAN+rVV10": -0.35, "optB88-vdW": -0.37, "RPBE": 0.2}, "in_rev-vdW-DF2": {"copies_by_their_bonds": {"N to 2 Mo and 1 Si": 5, "N to 1 Mo and 2 Si": 5, "N to 2 Si": 1, "N to 2 Mo and 2 Si": 1}, "bonds_to_the_slab_Å": {"N–Mo": "2.06 to 2.43", "N–Si": "1.71 to 1.97"}, "to_the_nearest_other_copy_Å": "2.46 to 2.88", "mean_bader_charge_e": -1.38, "work_function_eV": 2.33, "largest_move_of_a_slab_atom_Å": 0.85, "the_last_copy_is_bonded": "N to 2 Mo and 2 Si", "the_last_copy's_wavenumbers_cm-1": "373 421 660 865 899 3267", "structure_Å": "N 1.42 3.39 0.18; H 1.37 3.39 1.21; N 0.61 7.65 0.97; H 0.30 7.27 1.87; N 3.48 7.15 0.99; H 3.84 7.46 1.90; N 7.99 6.74 0.12; H 7.96 6.77 1.14; N 4.16 4.33 0.96; H 3.80 4.01 1.86; N 3.25 1.71 0.16; H 3.21 1.73 1.19; N 7.05 4.38 1.05; H 7.25 5.13 1.71; N 7.56 9.73 0.28; H 7.45 8.99 0.98; N 4.49 9.73 0.24; H 4.50 9.69 1.26; N 0.82 0.46 1.07; H 1.32 0.74 1.91; N 8.84 2.20 1.75; H 8.52 1.93 2.68; N 6.26 2.18 0.27; H 5.67 1.82 1.02"}}, {"copies": 14, "per_nm²": 13.9, "mean_of_all_copies_eV": {"rev-vdW-DF2": -0.21, "r²SCAN+rVV10": -0.22, "optB88-vdW": -0.27, "RPBE": 0.33}, "in_rev-vdW-DF2": {"copies_by_their_bonds": {"N to 1 Mo and 2 Si": 6, "N to 2 Mo and 1 Si": 6, "N to 2 Si": 2}, "bonds_to_the_slab_Å": {"N–Mo": "2.06 to 2.35", "N–Si": "1.72 to 1.83"}, "to_the_nearest_other_copy_Å": "2.45 to 2.84", "mean_bader_charge_e": -1.38, "work_function_eV": 2.53, "largest_move_of_a_slab_atom_Å": 0.98, "the_last_copy_is_bonded": "N to 1 Mo and 2 Si", "the_last_copy's_wavenumbers_cm-1": "420 521 691 835 896 3233", "structure_Å": "N 7.85 0.49 1.05; H 7.42 -0.04 1.81; N 4.51 9.79 0.16; H 4.47 9.84 1.18; N 4.00 7.15 1.05; H 4.50 7.62 1.81; N 9.42 8.57 0.65; H 9.26 8.19 1.60; N 7.97 6.58 0.21; H 7.85 6.69 1.22; N 3.77 4.32 1.01; H 3.07 4.22 1.74; N 2.02 8.95 1.69; H 1.75 8.68 2.64; N 0.62 0.93 1.01; H 0.67 1.64 1.74; N 5.91 2.33 1.69; H 6.16 2.62 2.64; N 3.10 1.79 0.19; H 3.09 1.79 1.22; N 8.40 3.17 0.27; H 9.21 3.21 0.90; N 1.36 6.41 0.27; H 1.38 5.60 0.89; N 1.25 3.50 0.03; H 1.23 3.52 1.06; N 6.10 4.99 0.66; H 6.47 5.17 1.60"}}, {"copies": 17, "per_nm²": 16.9, "mean_of_all_copies_eV": {"rev-vdW-DF2": -0.07, "r²SCAN+rVV10": -0.08, "optB88-vdW": -0.16, "RPBE": 0.46}, "in_rev-vdW-DF2": {"copies_by_their_bonds": {"N to 1 Mo and 2 Si": 6, "N to 2 Mo and 1 Si": 6, "N to 2 Si": 4, "N to 2 Mo": 1}, "bonds_to_the_slab_Å": {"N–Mo": "2.00 to 2.44", "N–Si": "1.69 to 1.91"}, "to_the_nearest_other_copy_Å": "2.41 to 2.72", "mean_bader_charge_e": -1.38, "work_function_eV": 2.77, "largest_move_of_a_slab_atom_Å": 1.76, "the_last_copy_is_bonded": "N to 2 Mo and 1 Si", "the_last_copy's_wavenumbers_cm-1": "350 478 694 794 1104 3332", "structure_Å": "N 1.43 6.39 0.65; H 1.04 5.55 1.09; N 6.19 8.19 0.15; H 6.16 8.16 1.17; N 1.31 3.51 0.13; H 1.18 3.52 1.14; N 0.53 8.53 2.63; H -0.06 8.16 3.38; N 5.97 3.46 2.64; H 6.20 3.91 3.53; N 7.54 0.83 1.16; H 7.80 0.09 1.82; N 3.31 7.13 2.12; H 4.07 7.70 2.48; N 1.66 9.01 0.51; H 2.35 9.73 0.76; N 5.87 2.71 0.36; H 5.19 1.97 0.60; N 3.67 4.61 1.02; H 3.05 4.31 1.77; N 0.42 1.02 1.13; H 0.73 1.62 1.90; N 4.33 9.80 0.15; H 4.45 9.81 1.17; N 3.14 1.83 0.16; H 3.08 1.85 1.18; N 8.81 5.76 0.67; H 8.28 6.29 1.38; N 8.64 3.00 1.52; H 8.87 4.01 1.39; N 9.04 8.54 0.18; H 8.18 8.30 0.68; N 6.16 5.34 0.26; H 6.23 6.24 0.73"}}, {"copies": 18, "per_nm²": 17.9, "mean_of_all_copies_eV": {"rev-vdW-DF2": 0.03, "r²SCAN+rVV10": 0.04, "optB88-vdW": -0.04, "RPBE": 0.57}, "in_rev-vdW-DF2": {"copies_by_their_bonds": {"N to 2 Mo and 1 Si": 8, "N to 1 Mo and 2 Si": 3, "N to 2 Si": 3, "N to 2 Mo and 2 Si": 2, "N to 1 Si": 2}, "bonds_to_the_slab_Å": {"N–Mo": "2.04 to 2.50", "N–Si": "1.63 to 1.96"}, "to_the_nearest_other_copy_Å": "2.39 to 2.82", "mean_bader_charge_e": -1.32, "work_function_eV": 4.31, "largest_move_of_a_slab_atom_Å": 1.67, "the_last_copy_is_bonded": "N to 1 Si", "the_last_copy's_wavenumbers_cm-1": "205 288 326 724 788 3463", "structure_Å": "N 1.25 6.19 0.10; H 1.10 5.32 0.64; N 7.58 3.81 1.10; H 8.26 3.58 1.89; N 8.17 6.53 0.32; H 8.10 6.50 1.34; N 9.29 2.02 0.10; H 9.60 2.84 0.64; N 1.39 3.47 0.16; H 1.25 3.41 1.19; N 5.67 5.50 0.24; H 5.92 6.40 0.68; N 0.88 7.92 2.25; H 0.65 7.70 3.22; N 3.45 6.41 1.59; H 3.90 5.93 2.41; N 8.39 9.15 2.11; H 7.63 8.62 2.54; N 0.85 0.36 0.98; H 1.51 0.63 1.73; N 7.40 0.89 1.03; H 6.66 0.71 1.72; N 2.98 1.62 0.07; H 3.05 1.70 1.09; N 5.95 8.23 0.16; H 6.05 8.48 1.15; N 5.16 3.02 0.28; H 4.96 2.15 0.80; N 2.30 8.54 0.06; H 2.29 9.44 0.57; N 5.20 4.55 2.85; H 5.52 4.17 3.74; N 4.37 10.03 0.07; H 4.28 9.91 1.09; N 9.31 2.17 2.72; H 9.57 2.03 3.69"}}, {"copies": 20, "per_nm²": 19.9, "mean_of_all_copies_eV": {"rev-vdW-DF2": 0.13, "r²SCAN+rVV10": 0.13, "optB88-vdW": 0.07, "RPBE": 0.71}, "in_rev-vdW-DF2": {"copies_by_their_bonds": {"N to 2 Mo and 1 Si": 8, "N to 1 Mo and 2 Si": 4, "N to 2 Si": 3, "N to 2 Mo and 2 Si": 3, "H to 1 Mo; N to 3 Mo and 1 Si": 1, "N to 1 Si": 1}, "bonds_to_the_slab_Å": {"H–Mo": "1.82", "N–Mo": "2.03 to 2.44", "N–Si": "1.66 to 2.07"}, "to_the_nearest_other_copy_Å": "2.34 to 2.71", "copies_under_a_slab_atom": 1, "mean_bader_charge_e": -1.32, "work_function_eV": 3.72, "largest_move_of_a_slab_atom_Å": 1.54, "the_last_copy_is_bonded": "N to 2 Mo and 1 Si", "the_last_copy's_wavenumbers_cm-1": "500 570 645 806 827 3245", "structure_Å": "N 3.74 4.35 1.13; H 3.10 4.25 1.92; N 3.79 6.93 1.76; H 4.05 6.38 2.59; N 1.11 8.11 2.47; H 0.91 7.81 3.42; N 2.43 8.70 0.19; H 2.51 9.59 0.68; N -0.03 8.54 -0.25; H -1.16 8.72 -0.19; N 8.10 6.72 0.26; H 8.03 6.68 1.28; N 9.31 2.14 0.02; H 9.58 2.89 0.66; N 7.41 3.91 1.16; H 8.13 4.03 1.87; N 5.73 5.52 0.26; H 6.08 6.35 0.76; N 3.10 1.61 0.16; H 3.11 1.59 1.19; N 8.42 9.23 1.99; H 7.71 8.53 2.20; N 0.86 0.67 1.16; H 1.00 1.32 1.94; N 5.42 2.84 0.21; H 5.08 1.99 0.67; N 5.91 8.29 0.06; H 5.85 8.36 1.08; N 5.16 0.08 -0.05; H 5.11 -0.10 0.95; N 5.39 4.28 3.16; H 6.24 4.23 3.73; N 7.37 1.02 1.00; H 6.75 0.70 1.74; N 1.51 6.28 0.31; H 1.43 5.38 0.79; N 9.52 4.82 -0.12; H 9.59 4.94 0.90; N 1.56 3.37 0.18; H 1.52 3.40 1.21"}}], "denser_layers": "With 21 copies PET-MAD's relaxations left no such layer: two copies came within bonding distance (30 starts); one of the slab's atoms left its site (2 starts). DFT didn't try that count. So the last row is where the search ended, and a real layer may saturate before or after it.", "unevenness": "In rev-vdW-DF2 these counts lie above patches of a thinner and a denser layer: 18 (0.54 eV a cell). Either the copies gather into islands, or the denser layer rebuilds the face, or the cell or the search missed a lower arrangement.", "lower_structures": ["In rev-vdW-DF2, with 18 in the cell, a start in which one of the slab's atoms left its site ended 1.93 eV a cell lower, so that layer is at best metastable.", "In rev-vdW-DF2, with 20 in the cell, a start in which a copy broke up ended 1.16 eV a cell lower, so that layer is at best metastable."], "whether_the_methods_agree_on_further_copies": {"margin_eV": 0.05, "on_each_member's_sign": {"agree": 3, "disagree": 1, "too_close_to_tell": 1}, "on_each_pair's_order": {"agree": 9, "disagree": 0, "too_close_to_tell": 1}}, "doubts": ["Some of these results are doubtful; see the notes after them."], "notes_on_the_results": {"doubts": ["With 12, 14, 17, 18, 20 in the cell, atoms of the slab move by up to 1.8 Å, which the listed structures don't show. So those energies include a lifting of atoms or a rebuilding of the face, which wasn't searched for itself. They can lie several eV a cell above the lowest, so no further copy's energy is listed between such a row and the next."]}, "run_times": ["a search for a fragment's layers with the learned potential PET-MAD (102 atoms): 2,860 s on 16 vCPUs (Intel Xeon).", "anneals by molecular dynamics, and relaxations with a learned potential, and not DFT, 10 runs (56 to 94 atoms): 85 to 131 s each on one shared H100.", "relaxations with a learned potential, and not DFT, 10 runs (56 to 94 atoms): 1 to 2 s each on one shared H100.", "rev-vdW-DF2 relaxation of a slab in our DFT code, 38 runs (54 to 94 atoms): 20 to 271 s each on 16 vCPUs (AMD EPYC, Intel Xeon).", "rev-vdW-DF2 single point on a slab in our DFT code, with a search for lower electronic states, 12 runs (54 to 94 atoms): 14 to 444 s each on 16 vCPUs (AMD EPYC, Intel Xeon).", "r²SCAN+rVV10 single point on a slab in our DFT code, with a search for lower electronic states, 11 runs (54 to 94 atoms): 59 to 403 s each on 16 vCPUs (AMD EPYC, Intel Xeon).", "optB88-vdW single point on a slab in our DFT code, with a search for lower electronic states, 11 runs (54 to 94 atoms): 19 to 87 s each on 16 vCPUs (AMD EPYC, Intel Xeon).", "RPBE single point on a slab in our DFT code, with a search for lower electronic states, 11 runs (54 to 94 atoms): 16 to 64 s each on 16 vCPUs (AMD EPYC, Intel Xeon).", "rev-vdW-DF2 force constants of an adsorbate by finite differences in our DFT code, 10 runs (56 to 94 atoms): 109 to 841 s each on 16 vCPUs (AMD EPYC, Intel Xeon)."]}